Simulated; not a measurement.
{"material": "amorphous Sb₂₇S₇₃", "family": "infrared chalcogenide glasses", "design": {"base": "S", "second": "Sb", "second_percent": 27, "third": null, "third_percent": 0, "fourth": null, "fourth_percent": 0}, "nominal_atomic_percent": {"S": 73.0, "Sb": 27.0}, "method": "A learned potential (a NEP) made 4 melts of about 100 atoms at 1400 K. The DFT code then cooled them on r²SCAN+rVV10's own forces, from 1200 to 300 K at 14 K/ps under 0.3 GPa, at Γ, with large-core PAW datasets, a cutoff of 300 eV, a smearing of 0.15 eV, steps of 7 fs and a loose convergence of the electrons. It then relaxed the atoms and the volume at 0 K, with its usual datasets. The load was chosen to bring six trial glasses near their measured densities when a learned potential cooled them. So fast a quench leaves more disorder than a real glass has, and the composition may really crystallise or unmix. The DFT code calculated the cells in r²SCAN+rVV10 at Γ, without spin. A cell counts as relaxed if no force is over 0.15 eV/Å. A learned potential proposes how the ions follow a strain or a field, and directions in which it slides are pinned. That can leave one cell's modulus a fifth too high. The moduli are Voigt's averages, an upper bound. Neighbours are counted within 0.4 Å of the sum of their covalent radii but not across four-membered rings, and their means are over the atoms. The mean bond length averages each kind of bond's median. The formation energy is from the elements' crystals, in the same build and at the same cutoff but on their own k-meshes, with no correction. The electrons' responses are plain r²SCAN's. ε∞ and the Born charges are by perturbation theory, on a shifted 2×2×2 mesh. The spectrum is the DFT code's, of independent electrons on a 2×2×2 mesh, with the empty bands raised by HSE06's shift. Tauc's line is fitted where α is 100,000 to 400,000 per cm. The index is at 1550 nm, from that spectrum alone. The index leaves out the defects' absorption, below the Tauc gap or under 0.25 eV in r²SCAN. From that cut up to the foot of the range of Tauc's fit, or to 0.2 eV above the cut if that is higher, ε₂ is capped by a curve of Tauc's form, (1 − cut/E)², which is scaled to meet the spectrum there, so that ε₂ falls to zero with no step. That shape is a choice. The index's standard error holds the cut and the cap still. A nearly gapless cell's index can be a fifth from the others'. In plain r²SCAN the mean gap of the cells is 1.29 eV at Γ, but 1.18 eV on the spectrum's mesh, so a gap at Γ can overstate a cell's band gap.", "check_against_measurements": "None of these values has been checked against measurements.", "density_g_per_cm3": {"mean": 3.361, "standard_error": 0.013, "cells": 4}, "youngs_modulus_gpa": null, "refractive_index": {"mean": 2.532, "standard_error": 0.008, "cells": 4}, "static_dielectric_constant": {"mean": 12.599, "standard_error": 0.727, "cells": 4}, "tauc_gap_ev": {"mean": 1.931, "standard_error": 0.049, "cells": 4}, "mean_coordination": {"mean": 2.305, "standard_error": 0.015, "cells": 4}, "mean_bond_length_angstrom": {"mean": 2.371, "standard_error": 0.002, "cells": 4}, "formation_energy_ev_per_atom": {"mean": -0.103, "standard_error": 0.004, "cells": 4}, "reuss_lower_bound_on_youngs_modulus_gpa": null, "neighbours": {"S": {"S": {"number": 0.89, "median_distance_angstrom": 2.06}, "Sb": {"number": 1.13, "median_distance_angstrom": 2.492}}, "Sb": {"S": {"number": 3.056, "median_distance_angstrom": 2.492}}}, "spectrum": {"note": "Near and below the gap it includes the defect states that so fast a quench leaves. There one cell's transition can dominate, and so coarse a mesh can exaggerate it.", "photon_energy_ev": [0.9, 1.4, 1.9, 2.4, 2.9, 3.4, 3.9, 4.4, 4.9], "epsilon_2": [0.834, 0.173, 0.119, 1.263, 3.804, 6.226, 7.664, 8.364, 8.47]}, "each_cells_hse06_gap_between_levels_at_gamma_ev": [0.633, 2.169, 2.141, 1.974], "hse06_shift_of_the_spectrum_ev": 0.534, "each_cells_refractive_index": [2.527, 2.516, 2.555, 2.528], "notes_on_the_results": {"why_null": "Values of youngs_modulus_gpa and reuss_lower_bound_on_youngs_modulus_gpa that aren't known to be sound are left out.", "remarks": ["HSE06's highest filled and lowest empty levels at Γ may be a defect's.", "HSE06's shift is how much further apart it puts the six levels on each side of the gap, on average, than r²SCAN does.", "Tauc's line is fitted to the cells' mean r²SCAN spectrum of independent electrons, raised by HSE06's shift, where α is 100,000 to 400,000 cm⁻¹.", "The cells that have a spectrum have a mean density of 3.361 g/cm³.", "The index depends on the place and the shape of its cut. With a linear ramp from 0.2 eV below the cut to 0.2 eV above it, in place of the cap, it would be 2.533."]}, "run_times": ["melt and quench on a learned NEP in LAMMPS, and an anneal on PET-MAD-S 1.6, of which only 4 hot melts are used here, 6 runs (97 to 103 atoms): 1,552 to 1,796 s each on 4 vCPUs (AMD EPYC).", "r²SCAN+rVV10 dynamics in the DFT code, for one of a quench's four stages, 16 runs (97 to 103 atoms): 232 to 448 s each on one H100.", "r²SCAN+rVV10 relaxation, 4 runs (97 to 103 atoms): 39 to 432 s each on 8 vCPUs (AMD EPYC, Intel Xeon).", "r²SCAN optical spectrum and HSE06 levels in the DFT code, 4 runs (97 to 103 atoms): 137 to 170 s each on 16 vCPUs (Intel Xeon).", "r²SCAN+rVV10 elastic constants in the DFT code, with the ions' moves proposed by the learned potential PET-MAD-S 1.6, 4 runs (97 to 103 atoms): 174 to 441 s each on 16 vCPUs (AMD EPYC, Intel Xeon).", "r²SCAN response to a field in the DFT code, 4 runs (97 to 103 atoms): 15 to 21 s each on one H100.", "r²SCAN+rVV10 force constants in the DFT code, along moves proposed by the learned potential PET-MAD-S 1.6, 4 runs (97 to 103 atoms): 139 to 221 s each on 16 vCPUs (AMD EPYC, Intel Xeon)."]}